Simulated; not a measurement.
{"material": "amorphous SiO₂/largely crystalline HfO₂ with an oxide layer of 50% Ca and 50% Ce, at 10.9×10¹⁴ cations/cm²", "family": "thinner and thicker dipole layers between amorphous silica and largely crystalline hafnia", "design": {"dopant": "Ca", "codopant": "Ce", "share": 50, "cations": 12}, "added_cations_1e14_per_cm2": {"Ca": 5.44, "Ce": 5.44}, "method": "Learned potentials made this structure. NEP89 quenched the two films, and PET-MAD relaxed them, and then, with every mass set to 25 u, melted the middle of the stack at 5000 K, held it at 3200 K for 4.5 ps, cooled it to 1400 K in 9 ps and then to 100 K, and relaxed it. r²SCAN at 500 eV (PAW, Γ point, dipole correction) then relaxed it for up to 12 steps, towards 0.12 eV/Å. Atoms tagged 0 stayed where the potentials put them, and those tagged 2 moved as one body. The undoped stacks' and crystalline oxides' values were calculated beforehand in the DFT code, with the same PAW files. A threshold shift is the vacuum step of a blank, which is the same stack with a layer of HfO₂, less this stack's. The blank's layer has as many cations as this one. What HSE06 adds to the blank is taken from a blank with eight. No cell was tested for whether bonds still join the silica to the hafnia.", "check_against_measurements": "At this dose the method failed its check. With La, Al and Y, mean shifts from the blank were 0.37 V off, where predicting no shift gives 0.29, though the three came out in the measured order. From the stack with no layer, which wasn't the check's zero, they were 0.20 V off. The measured values were interpolated or scaled from other doses, and the other elements and quantities are unchecked at this one. No measured shift was compared for Ca. No measured shift was compared for Ce.", "limits": "There is no silicon channel, gate metal or fixed charge, and the layer was put at the interface by hand. The potentials have no explicit long-range electrostatics. PET-MAD's energies favour large dipoles more than r²SCAN's do, so it probably exaggerates differences between layers. The slab's free faces can set its gap. The melt's height is fixed by an assumed volume for each oxide, which the added thickness mostly repeats.", "note": "This is one small glass. Its step scatters from glass to glass by 0.6 to 1.2 V, depending on the layer, so only the mean of many is a prediction. A state's shares are as the DFT code divides it among the atoms, and another division would give other shares.", "zero_of_the_shifts": "The blank only adds HfO₂ to HfO₂, which should shift nothing, yet its vacuum step lies 0.41 ± 0.05 V from that of the stack with no layer, for an unknown cause. So the zero of these shifts is unsure by about that much, and those from the blank were mostly more negative than the measured ones.", "threshold_shift_of_all_cells_V": {"mean": -0.842, "standard_error": 0.06, "cells": 122, "mean_from_the_stack_with_no_layer": -0.416}, "r2SCAN": {"vacuum_step_hafnia_less_silica_eV": -1.153, "slab_gap_eV": 1.263, "highest_filled_state_shares": {"O": 0.93, "Si": 0.04, "Hf": 0.0, "Ce": 0.01, "Ca": 0.02}, "lowest_empty_state_shares": {"O": 0.03, "Si": 0.0, "Hf": 0.0, "Ce": 0.97, "Ca": 0.0}, "threshold_shift_V": -0.316, "largest_force_left_eV_per_angstrom": 0.048, "dopants": {"Ca": {"effective_coordination_number": 4.73, "oxygen_bond_angstrom": 2.388, "share_of_its_oxygens_on_Si": 0.68, "share_of_its_oxygens_on_Hf": 0.4}, "Ce": {"effective_coordination_number": 5.39, "oxygen_bond_angstrom": 2.255, "share_of_its_oxygens_on_Si": 0.52, "share_of_its_oxygens_on_Hf": 0.48}}, "Si_O_Si_bridges": 35, "oxygens_on_one_Si": 26, "O_O_bonds": 0}, "structure_from_the_learned_potentials": {"cell_angstrom": [10.5, 10.5, 31.0], "elements": "O O Si O O O O O O O Si O O O Si Si O O Si Si O O Si Si O O Si O Si Si O Si Si Si Si Si O Si Si O Si O Si O O O O O Si O O O O O O Si O O O O O O O Si O O Si O O O O O O Hf Hf Hf O O O Hf O O O O O Hf O O O Hf Hf Hf O O O Hf O O O O O Hf O O O O O O O Hf O O O O Hf O Hf O O Hf Hf O O O Hf O O O O O Hf O Hf Hf Hf Hf O Hf O O O Hf O Hf O O O O Ce Ce Ca Ca O O O O O O O O Ce O O Ce O O Ce Ca O Ca Ce O Ca Ca", "tags": "101000101101001011110110100000111000111111111010111100001000001000010111221122212111221111121222212112122121221211111212211122222221111211122221111111111111111111111111111111", "positions_angstrom": [[6.132, 2.633, 10.586], [10.096, 2.97, 6.392], [9.658, 10.424, 10.746], [10.276, 7.886, 8.515], [8.275, 9.634, 7.871], [0.673, 5.413, 7.633], [10.057, 2.2, 15.839], [6.567, 9.819, 5.726], [1.302, 5.284, 12.47], [9.601, 10.291, 12.343], [7.968, 6.648, 6.74], [4.499, 7.154, 14.573], [10.433, 0.871, 7.936], [6.603, 4.826, 8.733], [4.577, 9.157, 11.16], [10.237, 1.318, 6.381], [7.373, 5.91, 18.036], [9.053, 1.368, 10.233], [5.174, 1.693, 11.506], [2.188, 5.609, 11.149], [8.426, 7.992, 5.885], [3.572, 2.208, 11.4], [5.824, 2.867, 14.34], [3.906, 7.888, 8.291], [1.195, 6.385, 10.1], [9.047, 0.356, 5.757], [1.273, 0.52, 8.767], [5.052, 3.951, 6.911], [8.095, 9.594, 6.259], [8.754, 8.41, 8.823], [10.477, 3.197, 11.446], [5.377, 8.419, 15.179], [3.086, 2.768, 9.935], [2.573, 0.771, 6.227], [4.541, 2.48, 7.362], [5.128, 10.182, 6.392], [6.132, 9.14, 13.922], [0.037, 3.758, 15.633], [10.113, 8.848, 16.105], [9.478, 7.687, 17.081], [6.667, 4.133, 10.23], [3.497, 9.1, 12.333], [5.732, 5.886, 18.267], [2.674, 4.284, 10.268], [2.392, 6.328, 16.194], [2.347, 10.496, 7.663], [5.885, 8.183, 11.375], [4.578, 6.407, 8.142], [9.421, 2.968, 10.282], [1.525, 3.667, 14.931], [5.503, 1.917, 13.05], [5.915, 5.16, 11.168], [7.896, 7.128, 8.31], [5.435, 1.147, 7.074], [3.135, 2.264, 6.566], [9.962, 4.317, 7.354], [8.205, 3.996, 10.776], [4.354, 2.448, 8.968], [2.32, 7.533, 8.052], [6.473, 6.124, 6.383], [8.878, 5.3, 6.63], [1.109, 0.936, 5.546], [3.977, 8.646, 9.711], [0.96, 6.769, 8.527], [9.624, 3.639, 8.801], [4.681, 8.892, 7.277], [5.628, 5.337, 7.534], [1.835, 1.926, 9.385], [3.78, 10.468, 5.468], [8.763, 9.088, 10.29], [4.448, 9.21, 16.252], [0.672, 10.233, 10.065], [5.86, 5.65, 23.522], [7.115, 2.148, 25.103], [0.734, 2.307, 21.327], [6.456, 1.89, 21.441], [8.583, 5.652, 23.708], [5.861, 2.149, 23.521], [5.823, 0.399, 25.478], [3.439, 5.79, 20.971], [5.821, 7.405, 25.477], [3.4, 0.934, 18.174], [2.821, 3.502, 17.478], [1.817, 4.42, 20.851], [0.568, 3.901, 25.47], [9.7, 7.401, 23.996], [7.486, 3.005, 17.56], [4.632, 7.321, 21.857], [10.282, 0.452, 21.544], [5.973, 9.198, 17.754], [8.22, 1.368, 16.395], [7.117, 9.147, 25.103], [4.81, 0.336, 21.904], [3.336, 2.151, 23.717], [5.864, 9.146, 23.52], [9.698, 3.9, 23.995], [0.569, 0.4, 25.47], [1.817, 7.033, 21.454], [8.585, 9.15, 23.709], [4.62, 2.622, 15.454], [9.326, 0.962, 18.133], [4.447, 7.403, 24.008], [0.482, 2.778, 19.346], [8.265, 7.399, 25.526], [3.01, 3.901, 25.53], [9.847, 7.45, 21.884], [5.822, 3.903, 25.478], [2.893, 5.982, 19.05], [8.262, 3.901, 25.522], [1.86, 9.149, 25.103], [9.991, 3.828, 21.94], [0.568, 7.4, 25.47], [5.101, 9.501, 19.609], [8.2, 2.051, 20.265], [6.541, 5.476, 21.523], [8.45, 5.382, 20.5], [3.66, 0.48, 20.126], [0.611, 5.645, 23.514], [5.438, 5.413, 19.815], [1.861, 5.648, 25.102], [7.117, 5.651, 25.103], [6.699, 8.022, 16.098], [5.265, 2.007, 19.837], [6.403, 0.598, 17.165], [9.698, 0.401, 23.997], [3.333, 9.153, 23.717], [3.009, 0.401, 25.532], [3.334, 5.652, 23.716], [0.608, 2.148, 23.515], [8.264, 0.399, 25.525], [4.449, 0.401, 24.008], [2.333, 9.471, 20.155], [8.848, 0.129, 19.879], [0.893, 8.864, 21.363], [5.936, 8.973, 21.378], [4.45, 3.903, 24.006], [5.603, 4.465, 14.036], [1.564, 4.523, 18.651], [7.168, 7.474, 21.033], [0.61, 9.146, 23.515], [8.581, 2.15, 23.709], [1.862, 2.15, 25.102], [3.008, 7.401, 25.53], [0.154, 5.648, 21.375], [8.916, 9.997, 15.71], [7.687, 9.217, 18.871], [5.08, 7.343, 18.1], [0.082, 5.853, 19.336], [8.304, 8.972, 13.587], [8.774, 7.305, 19.244], [2.737, 8.034, 17.722], [1.095, 1.177, 17.417], [0.048, 4.361, 17.176], [7.233, 2.321, 14.899], [0.972, 9.471, 16.71], [2.508, 1.675, 21.149], [7.35, 10.478, 21.348], [9.517, 4.638, 14.746], [3.435, 6.391, 11.804], [5.171, 4.786, 17.216], [5.609, 6.536, 12.651], [7.908, 6.874, 13.347], [4.524, 4.34, 21.905], [4.966, 2.365, 17.655], [10.229, 8.167, 14.589], [5.209, 0.18, 10.987], [3.501, 4.824, 15.649], [2.329, 7.742, 13.54], [7.115, 3.681, 21.889], [8.208, 6.19, 15.814], [8.798, 3.68, 18.968], [10.143, 9.013, 19.796], [1.649, 2.985, 12.791], [9.498, 5.13, 12.59]]}, "structure_after_r2SCAN": {"cell_angstrom": [10.5, 10.5, 31.0], "elements": "O O Si O O O O O O O Si O O O Si Si O O Si Si O O Si Si O O Si O Si Si O Si Si Si Si Si O Si Si O Si O Si O O O O O Si O O O O O O Si O O O O O O O Si O O Si O O O O O O Hf Hf Hf O O O Hf O O O O O Hf O O O Hf Hf Hf O O O Hf O O O O O Hf O O O O O O O Hf O O O O Hf O Hf O O Hf Hf O O O Hf O O O O O Hf O Hf Hf Hf Hf O Hf O O O Hf O Hf O O O O Ce Ce Ca Ca O O O O O O O O Ce O O Ce O O Ce Ca O Ca Ce O Ca Ca", "tags": "101000101101001011110110100000111000111111111010111100001000001000010111221122212111221111121222212112122121221211111212211122222221111211122221111111111111111111111111111111", "positions_angstrom": [[6.309, 2.424, 10.35], [10.096, 2.97, 6.392], [9.681, 10.424, 10.72], [10.276, 7.886, 8.515], [8.275, 9.634, 7.871], [0.673, 5.413, 7.633], [10.508, 2.161, 15.623], [6.567, 9.819, 5.726], [1.399, 5.32, 12.476], [9.691, 10.305, 12.316], [7.968, 6.648, 6.74], [4.896, 7.042, 14.464], [10.433, 0.871, 7.936], [6.603, 4.826, 8.733], [4.644, 9.073, 11.139], [10.237, 1.318, 6.381], [7.9, 5.812, 17.85], [9.084, 1.374, 10.23], [5.355, 1.597, 11.387], [2.266, 5.613, 11.144], [8.426, 7.992, 5.885], [3.752, 2.144, 11.396], [6.197, 2.795, 14.175], [3.906, 7.888, 8.291], [1.243, 6.352, 10.088], [9.047, 0.356, 5.757], [1.273, 0.52, 8.767], [5.052, 3.951, 6.911], [8.095, 9.594, 6.259], [8.754, 8.41, 8.823], [10.494, 3.235, 11.419], [5.726, 8.358, 14.997], [3.139, 2.713, 9.983], [2.573, 0.771, 6.227], [4.541, 2.48, 7.362], [5.128, 10.182, 6.392], [6.362, 9.152, 13.725], [0.473, 3.734, 15.495], [10.529, 8.783, 15.909], [9.917, 7.634, 16.906], [6.655, 4.011, 10.168], [3.644, 9.027, 12.375], [6.261, 5.795, 18.066], [2.664, 4.196, 10.37], [2.779, 6.308, 15.974], [2.347, 10.496, 7.663], [5.935, 8.047, 11.211], [4.578, 6.407, 8.142], [9.416, 2.979, 10.283], [1.963, 3.665, 14.803], [5.867, 1.875, 12.874], [5.68, 4.806, 11.125], [7.896, 7.128, 8.31], [5.435, 1.147, 7.074], [3.135, 2.264, 6.566], [9.962, 4.317, 7.354], [8.188, 4.01, 10.772], [4.354, 2.448, 8.968], [2.32, 7.533, 8.052], [6.473, 6.124, 6.383], [8.878, 5.3, 6.63], [1.109, 0.936, 5.546], [3.947, 8.632, 9.714], [0.96, 6.769, 8.527], [9.624, 3.639, 8.801], [4.681, 8.892, 7.277], [5.628, 5.337, 7.534], [1.871, 1.869, 9.47], [3.78, 10.468, 5.468], [8.761, 9.093, 10.291], [4.866, 9.124, 16.139], [0.669, 10.184, 10.026], [6.419, 5.582, 23.332], [7.674, 2.08, 24.913], [1.268, 2.232, 21.151], [6.978, 1.811, 21.244], [9.142, 5.584, 23.518], [6.42, 2.081, 23.331], [6.382, 0.332, 25.288], [3.972, 5.732, 20.762], [6.38, 7.337, 25.287], [3.864, 0.892, 17.996], [3.313, 3.458, 17.302], [2.37, 4.363, 20.651], [1.127, 3.833, 25.279], [10.258, 7.333, 23.806], [7.995, 2.927, 17.416], [5.181, 7.246, 21.662], [10.829, 0.376, 21.346], [6.48, 9.15, 17.567], [8.686, 1.341, 16.219], [7.676, 9.079, 24.913], [5.342, 0.264, 21.704], [3.894, 2.084, 23.527], [6.422, 9.078, 23.329], [10.256, 3.833, 23.805], [1.128, 0.332, 25.28], [2.365, 6.978, 21.261], [9.144, 9.082, 23.519], [4.998, 2.543, 15.29], [9.835, 0.891, 17.923], [5.006, 7.336, 23.817], [0.979, 2.714, 19.178], [8.823, 7.331, 25.336], [3.568, 3.833, 25.339], [10.39, 7.387, 21.685], [6.38, 3.835, 25.288], [3.404, 5.935, 18.835], [8.821, 3.833, 25.331], [2.419, 9.082, 24.913], [10.536, 3.769, 21.74], [1.126, 7.333, 25.28], [5.605, 9.434, 19.402], [8.731, 1.959, 20.08], [7.049, 5.409, 21.336], [8.97, 5.326, 20.319], [4.171, 0.423, 19.931], [1.17, 5.577, 23.323], [5.962, 5.341, 19.614], [2.42, 5.58, 24.912], [7.675, 5.583, 24.912], [7.153, 8.02, 15.798], [5.795, 1.916, 19.631], [6.872, 0.538, 16.952], [10.257, 0.334, 23.807], [3.892, 9.085, 23.527], [3.567, 0.333, 25.342], [3.892, 5.584, 23.526], [1.166, 2.081, 23.325], [8.823, 0.331, 25.334], [5.008, 0.334, 23.818], [2.859, 9.406, 19.967], [9.371, 0.048, 19.667], [1.417, 8.812, 21.175], [6.456, 8.908, 21.182], [5.008, 3.835, 23.816], [5.991, 4.402, 13.922], [2.065, 4.465, 18.488], [7.696, 7.414, 20.837], [1.169, 9.078, 23.325], [9.14, 2.082, 23.519], [2.421, 2.082, 24.911], [3.566, 7.333, 25.34], [0.716, 5.596, 21.206], [9.338, 9.94, 15.556], [8.192, 9.161, 18.669], [5.646, 7.261, 17.877], [0.596, 5.785, 19.166], [8.525, 8.907, 13.541], [9.29, 7.232, 19.079], [3.218, 7.968, 17.551], [1.588, 1.11, 17.183], [0.512, 4.285, 17.045], [7.611, 2.257, 14.741], [1.424, 9.395, 16.438], [3.05, 1.628, 20.967], [7.882, 10.396, 21.146], [9.919, 4.596, 14.637], [3.546, 6.361, 11.764], [5.675, 4.699, 17.028], [5.81, 6.401, 12.471], [8.121, 6.815, 13.167], [5.068, 4.288, 21.708], [5.456, 2.301, 17.46], [10.565, 8.063, 14.411], [5.306, 0.072, 10.924], [3.944, 4.779, 15.503], [2.471, 7.613, 13.587], [7.645, 3.61, 21.641], [8.632, 6.154, 15.652], [9.304, 3.625, 18.849], [10.672, 8.94, 19.601], [1.756, 3.003, 12.684], [9.65, 5.139, 12.497]]}, "run_times": ["melt and quench of 2 cells with the learned potential PET-MAD, 64 runs (174 atoms): 2,897 to 6,172 s each on 4 vCPUs (AMD EPYC, Intel Xeon).", "r²SCAN relaxation, 128 runs (174 atoms): 492 to 6,508 s each on 16 vCPUs (AMD EPYC, Intel Xeon).", "HSE06 single point, 3 runs (174 atoms): 1,021 to 1,399 s each on 16 vCPUs (Intel Xeon)."]}